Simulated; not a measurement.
{"formula": "BaGaSnH", "space_group": "P3m1", "property": "spontaneous polarisation and its reversal", "method": {"name": "r²SCAN, with a search for a non-polar structure from which the Berry phase could be followed, at 0 K", "program": "The DFT code, with our own scripts for that search", "known_error": "In our tests on eight crystals a second program repeated the reference's energy within about 4 meV per atom, but those references all had sound paths to their crystals, and lay less than 200 meV per atom above them."}, "notes": ["The reference was relaxed with its symmetry held, and is given with its own axes, origin and order of sites.", "The search went on to far references, which take a large shear, or a shift of over 1.2 Å for some atom or 0.56 Å as a root mean square.", "References were sought only in the crystal's primitive cell. An antipolar order that needs a larger cell wasn't tried, and could lie far lower, even below the crystal.", "The values leave out spin–orbit coupling.", "The remaining notes are on the crystal's structure and ground state.", "With spin–orbit coupling a gap in r²SCAN is usually too narrow, so it needn't be nearer the real one than the gap without."], "caution": "Some of these results are doubtful; see the notes after them.", "values": {"spontaneous_polarisation_μC_per_cm2": null, "switching_barrier_upper_bound_meV_per_atom": null, "polar_well_depth_upper_bound_meV_per_atom": null, "ideal_switching_field_upper_bound_MV_per_cm": null, "reference_energy_above_the_crystal_meV_per_atom": 120, "reference_structure": {"space_group": "P-6m2", "cell": {"a": 4.551, "c": 5.354}, "sites": [["Ba", "1a", 0, 0, 0], ["Ga", "1d", "1/3", "2/3", 0.5], ["Sn", "1f", "2/3", "1/3", 0.5], ["H", "1c", "1/3", "2/3", 0]]}}, "structure": {"cell": {"a": 4.561, "c": 5.387}, "sites": [["Ba", "1a", 0, 0, 0], ["Ga", "1b", "1/3", "2/3", 0.4172], ["Sn", "1c", "2/3", "1/3", 0.5419], ["H", "1b", "1/3", "2/3", 0.0985]], "relaxed_in": "r²SCAN", "starting_structure": "a calculated one from the Materials Project"}, "ground_state": {"method": "r²SCAN", "program": "dft", "energy_above_hull_meV_per_atom": 0, "magnetic_order": "none"}, "notes_on_the_results": {"notes": ["No polarisation or barrier is given. The reference is a non-polar structure halfway to the reversed crystal, but it has no gap, or one under 0.15 eV, in r²SCAN (whose gaps are usually too narrow). Each atom is taken straight to a nearby place of its kind in the reversed copy, so routes on which a group turns far, and most on which layers slide, aren't tried.", "With no path to it, a reference this high says little of how firmly the crystal is polar, and no depth is given for the polar well.", "A far one, in space group P2/m, lies 544 meV per atom above the crystal. It gives no polarisation, since it has no gap, or one under 0.15 eV, in r²SCAN (whose gaps are usually too narrow).", "The remaining notes are on the crystal's structure and ground state.", "At its size, the gap in r²SCAN is typically 20 to 40% too narrow, by our tests, and can be under half the real one."]}, "run_times": {"this_property": ["r²SCAN relaxation, 4 runs (4 atoms): from 11 s (294 k-points, 5 steps) to 27 s (192 k-points, 12 steps) on 4 vCPUs (AMD EPYC), summing to 68 s.", "r²SCAN relaxation (4 atoms, 1,820 k-points, 7 steps): 35 s on 16 vCPUs (AMD EPYC).", "r²SCAN single point (4 atoms, 448 k-points): 6 s on 4 vCPUs (AMD EPYC).", "r²SCAN single point with band energies, 4 runs (4 atoms, 294 k-points): from 7 s (bands at 21 k-points) to 16 s (bands at 539 k-points) on 4 vCPUs (AMD EPYC), summing to 42 s.", "Together these used 17 vCPU-minutes."]}}